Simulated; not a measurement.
{"title": "Diffusion of Si through NbAl₃, by Al vacancies", "series": ["Guests in NbAl₃, on the Al site", "Si in intermetallic compounds, on a host atom's site"], "method": "Plane-wave PAW DFT in our DFT code, in a neutral periodic cell of the ideal crystal, of fixed size, at 0 K, with no zero-point energy or spin–orbit coupling. The learned potential PET-OMat-S 1.0 proposed starting structures, and gives none of the values. r²SCAN relaxed them with quicker settings: a 2×2×2 k-mesh, a smearing of 0.2 eV, coarser grids, larger cores for a host's late metals, and plane waves that fade out around 390 eV. r²SCAN's energies are single points at those structures, on a 6×6×5 mesh (interpolated from a coarser one) with that cutoff at 390 eV and a search for lower electronic and magnetic states, and are extrapolated from a smearing of 0.1 eV to none. PBEsol, RPBE and optB86b-vdW gave single points on the coarse mesh, with spin only where r²SCAN has moments and with those structures stretched to each one's own lattice, and take r²SCAN's correction for the mesh.", "search": "The potential found 18 forms and tried 65 paths between them. r²SCAN then made 15 relaxations, screened the saddles that could matter by single points, and made 14 climbing-image elastic bands, from bent starts. No saddle's vibrations were calculated. The search allows one vacancy, within 5.2 Å of the guest, and at most one host atom on a wrong site, so it leaves out clusters of vacancies. This is diffusion through the perfect lattice, while in a real film grain boundaries are often much faster.", "definitions": "The migration barrier is the highest saddle of the lowest path found on which the guest can travel without end, over the defect's lowest form. The pair has to travel as a whole, so the vacancy must also get round the guest, or leave it and come back. A binding energy is positive where the two attract. The activation energies are the highest saddle over the lone guest on its site, with and without the cost of making the vacancy, and hold at low temperature while few guests are paired. But where a vacancy costs less than the binding energy, most guests on these sites are paired in equilibrium, so the one with equilibrium vacancies counts from the pair, and equals the migration barrier. Clusters aren't allowed for. A guest that prefers another sort of site has to pay that difference too. A removed host atom goes to a reservoir at either of two limits. Each is where the host meets that pure element (body-centred cubic Nb; face-centred cubic Al) or, if that comes first, where the other element's vacancies cost nothing. Each method has its own limits, which are named as in r²SCAN. These are outer bounds, which ignore antisites, the host's other compounds and any that the guest would form. A relaxation volume is by how much the defect would swell the crystal at a fixed shape (which the bulk modulus also assumes), and directions are on the conventional cell's three axes.", "known_errors": "Against measurements, the main method's activation energies with equilibrium vacancies, taken at a pure element's chemical potential or midway between the two and not at these records' narrower limits, were 51% off on average (2.25 eV, and at worst 101% too high, for Mo in MoSi₂) for 10 cases in TiC, ZrC, NbC, NiAl, MoSi₂, TiSi₂, CoSi₂ and TiN, and 9 were too high. That misses our mark for the values. The other functionals erred alike. The cell's size and the search's limits explain a part. The rest, which wasn't tested, is probably that real samples are off stoichiometry, and diffuse by clusters of defects or along boundaries. So diffusion in a real film may be many decades faster. The barrier wasn't checked apart from the other terms. In tests, a final mesh 1.6 times as dense moved 9 barriers by 0.01 eV on average (0.4% of their size, and 0.03 eV at most), and 21 vacancies' formation energies by 0.03 eV on average (1.4% of their size, and 0.13 eV at most). Cells of twice the size moved 14 barriers by 0.09 eV on average (3.0% of their size, and 0.39 eV at most), and 12 vacancies' formation energies by 0.07 eV on average (2.3% of their size, and 0.29 eV at most). VASP in our DFT code's place moved 7 barriers by 0.01 eV on average (0.3% of their size, and 0.02 eV at most), and 4 vacancies' formation energies by 0.01 eV on average (0.3% of their size, and 0.02 eV at most). The search can miss a lower path or form. Of 53 routes that a test searched again, twice as hard and with other potentials, 4 ended with a saddle or a resting form over 0.1 eV lower, and 2 with one that much higher, by up to 23% of the barrier. Binding energies are less sure in proportion. The denser mesh moved 7 of them by 0.03 eV on average (9% of their size, and 0.06 eV at most), and the larger cells moved 10 by 0.04 eV (10%, and 0.14 eV at most).", "host": {"name": "NbAl₃", "structure": "TiAl₃ type", "space_group": "I4/mmm (139)", "r²SCAN lattice constants, Å": [3.835, 3.835, 8.579], "r²SCAN bulk modulus, GPa": 136, "supercell": "108 sites, at least 11.5 Å from their images", "formation energy, eV per atom": {"r²SCAN": -0.48, "PBEsol": -0.42, "RPBE": -0.42, "optB86b-vdW": -0.42}, "r²SCAN mean Bader charges, e": {"Nb": -0.58, "Al": 0.19}, "r²SCAN chemical potentials, in eV from the pure elements'": {"Nb-rich": {"Nb": 0.0, "Al": -0.64}, "Al-rich": {"Nb": -1.93, "Al": 0.0}}}, "values": {"migration barrier, eV": {"r²SCAN": 1.25, "PBEsol": 1.06, "RPBE": 1.07, "optB86b-vdW": 1.03}, "vacancy's formation energy, eV": {"against pure Al": {"r²SCAN": 2.42, "PBEsol": 2.29, "RPBE": 2.06, "optB86b-vdW": 2.18}, "Nb-rich": {"r²SCAN": 1.78, "PBEsol": 1.73, "RPBE": 1.5, "optB86b-vdW": 1.62}, "Al-rich": {"r²SCAN": 2.42, "PBEsol": 2.29, "RPBE": 2.06, "optB86b-vdW": 2.18}}, "activation energy with equilibrium vacancies, eV": {"Nb-rich": {"r²SCAN": 2.71, "PBEsol": 2.49, "RPBE": 2.27, "optB86b-vdW": 2.35}, "Al-rich": {"r²SCAN": 3.35, "PBEsol": 3.06, "RPBE": 2.83, "optB86b-vdW": 2.91}}, "binding energy of the lowest pair, eV": {"r²SCAN": 0.32, "PBEsol": 0.3, "RPBE": 0.3, "optB86b-vdW": 0.3}, "activation energy at a fixed concentration of vacancies, eV": {"r²SCAN": 0.93, "PBEsol": 0.76, "RPBE": 0.78, "optB86b-vdW": 0.73}, "the path's highest hop that moves the guest": {"in which": "the guest moves 2.51 Å", "its top over the lowest pair, eV": {"r²SCAN": 1.2, "PBEsol": 1.05, "RPBE": 1.03, "optB86b-vdW": 1.0}}, "directions": "That barrier is for travel within the (0 0 1) plane or any equivalent. A vacancy that goes further than 5.2 Å from the guest wasn't tried, and might open more directions at that barrier.", "migration barrier in all three dimensions (an upper bound), eV": {"r²SCAN": 1.45, "PBEsol": 1.3, "RPBE": 1.26, "optB86b-vdW": 1.24}, "agreement": "r²SCAN, PBEsol, RPBE and optB86b-vdW put the migration barrier from 1.03 to 1.25 eV, a spread of 18% of r²SCAN's value."}, "rates": {"about": "Each is log₁₀ of a rate in s⁻¹, as ν exp(−E/kT) with that functional's energy. ν is 4.6 THz, the frequency in a sine-shaped well of the limiting hop's r²SCAN height, length and mass. That leaves out the entropy and the number of equivalent hops, which can add two or more decades, and an error of 0.1 eV is 0.75 decades at 400 °C.", "one pair's passages over the highest saddle": {"100 °C": {"r²SCAN": -4.3, "PBEsol": -1.7, "RPBE": -1.8, "optB86b-vdW": -1.2}, "400 °C": {"r²SCAN": 3.3, "PBEsol": 4.7, "RPBE": 4.6, "optB86b-vdW": 5.0}, "800 °C": {"r²SCAN": 6.8, "PBEsol": 7.7, "RPBE": 7.6, "optB86b-vdW": 7.8}}}, "the lowest form, in r²SCAN": {"form": "The guest is on a site of Al, 0.06 Å from its centre. Empty site: Al (2.8 Å from the guest).", "guest's nearest atoms' distances, Å": {"Al": [2.65, 2.65, 2.7, 2.7, 2.86, 2.93, 2.94], "Nb": [2.8, 2.8, 2.86, 2.89]}, "guest's Bader charge, e": -1.51, "guest's Bader volume, Å³": 22.6, "guest's moment, μB": 0.0, "relaxation volume, Å³": -6.5, "atoms around the guest (x y z from it, Å)": "Al -1.89 1.87 0.00; Al -1.89 -1.86 0.00; Al 1.92 1.90 -0.05; Al 1.92 -1.90 -0.05; Nb 0.04 -1.90 2.05; Nb 0.04 1.90 2.05; Nb -1.87 0.00 -2.16; Al 1.93 0.00 2.12; Nb 1.90 0.00 -2.17; Al 0.01 -1.93 -2.21; Al 0.01 1.93 -2.21"}, "the highest saddle, in r²SCAN": {"on a hop in which": "an atom of Al moves 2.44 Å", "that atom's nearest atoms' distances, Å": {"Nb": [2.62, 2.62], "Al": [2.64, 2.65, 2.92, 2.92, 2.92], "Si": [2.95]}, "guest's nearest atoms' distances, Å": {"Al": [2.68, 2.69, 2.76, 2.82, 2.94, 2.95, 2.96, 2.96], "Nb": [2.79, 2.84, 2.87, 2.89]}, "guest's Bader charge, e": -1.37, "guest's Bader volume, Å³": 21.8, "guest's moment, μB": 0.0, "relaxation volume, Å³": -4.6, "atoms around the guest (x y z from it, Å)": "Al 1.87 1.91 -0.01; Al -1.84 -1.96 0.01; Al 1.94 -1.96 0.01; Nb -1.81 -0.08 -2.13; Al -1.87 -0.03 2.11; Nb 0.08 1.79 2.20; Nb 1.94 -0.07 -2.11; Nb 0.05 -1.95 2.13; Al 2.00 -0.07 2.16; Al -0.91 2.80 0.00; Al 0.06 -2.01 -2.17; Al 0.05 1.88 -2.29"}, "path": {"about": "Energies here are r²SCAN's with the quicker settings, over form A, which is the lowest with the final ones. These hops can be repeated without end, and each round advances the guest by 1.92 Å along [1 0 0] on average.", "forms": {"A": {"energy, eV": 0.0, "form": "The guest is on a site of Al, 0.06 Å from its centre. Empty site: Al (2.8 Å from the guest)."}, "B": {"energy, eV": 0.55, "form": "The guest is on a site of Al, 0.1 Å from its centre. Empty site: Al (2.6 Å from the guest)."}, "C": {"energy, eV": 0.62, "form": "The guest is on a site of Al, 0.03 Å from its centre. Empty site: Al (3.8 Å from the guest)."}}, "hops": [{"from": "B", "to": "C", "in which": "an atom of Al moves 2.44 Å", "top, eV": 1.24}, {"from": "C", "to": "B", "in which": "an atom of Al moves 2.44 Å", "top, eV": 1.24}, {"from": "B", "to": "B", "in which": "the guest moves 2.51 Å", "top, eV": 1.18}]}, "run_times": ["r²SCAN relaxation of the perfect supercell, in our DFT code (108 atoms): 38 s on 16 vCPUs (AMD EPYC).", "r²SCAN single points at the full cutoff, on the fine mesh with a search for lower electronic states, and on the coarse mesh, in our DFT code, 9 runs (107 to 108 atoms): 24 to 30 s each on one H100.", "single points in PBEsol, RPBE, optB86b-vdW, in our DFT code, 4 runs (107 to 108 atoms): 9 to 27 s each on one H100.", "relaxations of a reference crystal or molecule in each functional, in our DFT code, 8 runs (1 to 8 atoms): 5 to 50 s each on 8 vCPUs (AMD EPYC, Intel Xeon).", "a search for forms and paths with the learned potential PET-OMat-S 1.0, which only proposes structures (107 atoms): 294 s on 8 vCPUs (Intel Xeon).", "a stretch of the search for the lowest path, which is many r²SCAN relaxations and elastic bands, in our DFT code (107 atoms): 166 s on one H100.", "a search for single sites' forms with the learned potential PET-OMat-S 1.0, which only proposes structures, 2 runs (107 to 108 atoms): 82 to 276 s each on 4 vCPUs (AMD EPYC).", "r²SCAN relaxations of one site, in our DFT code, 2 runs (107 to 108 atoms): 78 to 128 s each on 8 vCPUs (AMD EPYC, AMD EPYC 9755)."]}